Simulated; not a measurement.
{"formula": "Y3Mg3Ir2Ag", "space_group": "P-62m", "property": "orbital make-up of the electronic states", "method": {"name": "r²SCAN, with Löwdin's projections of the states", "program": "our DFT code", "known_error": "In our tests on 61 crystals, our DFT code and VASP agreed within 0.05 eV on a centre and 1 point on a share nine times in ten, but another choice of orbitals often changes a share by 10 to 60% of itself, and typically moves a centre by 0.1 eV, or by 0.3 for an early metal's d and 0.7 for a metal's p."}, "notes": ["Our DFT code projects the states on free atoms' orbitals, made orthogonal by Löwdin's method, and our own script averages over energy, so counts and shares are approximate.", "A shell's centre is the mean energy of the middle 80% of its filled states, over all its element's atoms, and its marks are the means around their 10% and 90% points. Its count includes its share of the bonds, so a formally empty shell has one too.", "Energies are from the Fermi level, and states are counted down to −12 eV, or −17 for Y 4d. A shell may have gaps between its marks, so its centre is a mean and needn't be a level. Weight in a distant band can pull a mark far out, and the centre too.", "Densities of states are of both spins, and are converged to about 5%, except beside narrow peaks and in dips. Those at the Fermi level are averaged over about 0.1 eV, so beside a steep edge they take in its tail.", "The rest of the states lies in shells that aren't named, such as most elements' outer s, or in no orbital, as between the atoms. Most metals' empty p shells aren't projected on, so their neighbours' counts and shares take in part of that weight.", "The d shell of Y is wide enough to take in part of the neighbours' states, so its weight in the filled states and at the Fermi level can be too high.", "These states are calculated without spin–orbit coupling, which would split Ir 5d."], "values": {"filled_shells": {"Y 4d": {"electrons_per_atom": 2.2, "centre_eV": -2.34, "lower_mark_eV": -4.3, "upper_mark_eV": -0.3}, "Ir 5d": {"electrons_per_atom": 8.4, "centre_eV": -2.42, "lower_mark_eV": -3.2, "upper_mark_eV": -1.4}, "Ag 4d": {"electrons_per_atom": 9.8, "centre_eV": -5.74, "lower_mark_eV": -6.0, "upper_mark_eV": -5.4}}, "states_at_the_fermi_level_per_eV_per_atom": 0.64, "mean_states_per_eV_per_atom_in_ranges_from_the_fermi_level": {"−1.5 to 0 eV": 0.46, "−0.3 to 0 eV": 0.6, "0 to 0.3 eV": 0.74, "0 to 1.5 eV": 0.62}, "shares_at_the_fermi_level_percent": {"Y 4d": 50, "Ir 5d": 12, "Ag 4d": 1, "the rest": 38}, "states_at_the_fermi_level_per_eV_per_atom_of_its_element": {"Y 4d": 0.95, "Ir 5d": 0.34, "Ag 4d": 0.037}}, "structure": {"cell": {"a": 7.401, "c": 4.034}, "sites": [["Y", "3f", 0.4215, 0, 0], ["Mg", "3g", 0.7469, 0, 0.5], ["Ir", "2d", "1/3", "2/3", 0.5], ["Ag", "1a", 0, 0, 0]], "relaxed_in": "r²SCAN", "starting_structure": "a calculated one from the Open Quantum Materials Database"}, "ground_state": {"method": "r²SCAN", "program": "our DFT code", "energy_above_hull_meV_per_atom": 12, "magnetic_order": "none"}, "notes_on_the_results": {"notes": ["Within 1.5 eV of the Fermi level the density of states, per eV and atom and averaged over about 0.1 eV, is highest (0.77) at −1.40 eV. Within 1.5 eV of the Fermi level it is lowest (0.23) at −0.70 eV."]}, "run_times": {"this_property": ["Our DFT code, r²SCAN single point with density of states (9 atoms, 324 k-points, 1,600-point k-mesh for the density of states): 21 s on 16 vCPUs (AMD EPYC)."]}}